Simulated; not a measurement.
{"formula": "CaMgSe2", "space_group": "R-3m", "property": "refractive index and optical absorption", "method": {"name": "r²SCAN by independent particles, moved to HSE06's gap, without excitons, local fields, phonons or spin–orbit coupling", "program": "dft", "known_error": "In our tests on 54 crystals with direct gaps over 1.2 eV, it missed the refractive index measured below the gap by 3% on average, while Abbe numbers were about a quarter too high, and absorption near the edge was often only half the measured."}, "notes": ["The onsets share the error of HSE06's gap. In our tests on 150 semiconductors to which it gave 1 to 4 eV, HSE06 missed the measured gap by 0.3 eV on average, and was up to about 1 eV too narrow in ionic ones.", "The remaining notes are on the crystal's structure and ground state.", "The gap in r²SCAN is typically 20 to 30% too narrow, by our tests."], "caution": "Some of these results are doubtful; see the notes after them.", "structure": {"cell": {"a": 4.034, "c": 19.771}, "sites": [["Ca", "3a", 0, 0, 0], ["Mg", "3b", 0, 0, 0.5], ["Se", "6c", 0, 0, 0.2433]], "relaxed_in": "r²SCAN", "starting_structure": "a calculated one from the Alexandria database"}, "values": {"refractive_index_at_long_wavelengths": 2.36, "electronic_permittivity": 5.56, "refractive_index_at_589_nm": 2.48, "refractive_index_at_589_nm_by_polarisation": {"across c": 2.48, "along c": 2.49}, "birefringence_at_long_wavelengths": 0.008, "birefringence_at_589_nm": 0.012, "abbe_number": 15, "onset_of_direct_absorption_at_1_per_μm_eV": 3.72, "onset_above_band_gap_eV": 0.36, "onset_of_direct_absorption_at_10_per_μm_eV": 4.27, "direct_absorption_at_589_nm_per_μm": 0, "efficiency_of_an_ideal_solar_cell_0.5_μm_thick_by_direct_absorption_percent": 0.5}, "ground_state": {"method": "r²SCAN", "program": "dft", "energy_above_hull_meV_per_atom": 27, "magnetic_order": "none"}, "notes_on_the_results": {"notes": ["Every transition is moved up by 0.15 eV, which makes the least direct gap 3.61 eV, as in HSE06. The band gap in HSE06 is 3.36 eV, and without phonons nothing is absorbed between the two.", "The transition across r²SCAN's least direct gap, at Γ, is allowed: its Kane energy 2|p|²/m is 5.29 eV, as a mean over polarisations (0.00 across c and 16 along c). Another strong transition lies only 0.11 eV higher, and isn't counted.", "Some polarisation reaches 1 per μm at 3.64 eV, and at 3.76 eV all of them do, a spread of 0.12 eV. By axis, it is first reached at 3.76 eV across c and 3.64 eV along c.", "Up to 11 eV, the mean ε₂, smoothed, has peaks of 12 at 6.0 eV and 3.9 at 10.2 eV.", "Spin–orbit coupling, which is left out, narrows the least direct gap by 0.11 eV, and may move the onsets by as much."]}, "run_times": {"this_property": ["HSE06 single point with band energies (4 atoms, 108 k-points, bands at 1 k-point): 12 s on 16 vCPUs (AMD EPYC).", "r²SCAN single point with independent-particle optics, 2 runs (4 atoms, 196 k-points): 6 s (1 k-point for the optics, 14 empty bands) and 2.1 min (23 empty bands) on 4 vCPUs (AMD EPYC).", "Together these used 12 vCPU-minutes."]}}